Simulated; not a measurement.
{"formula": "BaTeO3", "space_group": "Pnma", "property": "relaxed structure and formation energy", "method": {"name": "r²SCAN", "program": "dft", "known_error": "On oxides and halides in our tests, it missed measured formation enthalpies by 0.07 eV per atom and volumes by 1% on average. Its competing phases and elements may have used any of our builds. Put on one zero, their energies agreed within 0.13 meV per atom in nine of ten, but about one magnetic run in fifty ended in another state."}, "notes": ["A learned potential took the relaxation's first steps, and DFT finished it. No distortion of lower symmetry was looked for, except any that an order of spins or orbitals brings, so the crystal may be unstable against one.", "The values with spin–orbit coupling rest on a further run, with no atom moved. All the others leave it out.", "The hull is built from a list of measured and predicted phases of these elements, in the same method. Most of those were relaxed by a learned potential and then loosely by DFT, which in a few left the potential's cell as it was.", "A label such as O1 counts that element's sites, in the structure's order.", "A crystal with this formula and space group has been made, but this one began from another, predicted structure, and needn't have the same arrangement of atoms.", "The formation energy is relative to bcc Ba, trigonal Te and O₂ molecules.", "The gap in r²SCAN is typically 20 to 30% too narrow, by our tests."], "values": {"formation_energy_eV_per_atom": -2.048, "energy_above_hull_meV_per_atom": 49, "cohesive_energy_eV_per_atom": 4.61, "band_gap_eV": 3.93, "gap_is_direct": false, "least_direct_gap_eV": 3.97, "density_g_per_cm3": 5.22, "volume_Å3_per_atom": 19.92, "magnetic_order": "none", "formation_energy_with_spin_orbit_eV_per_atom": -2.038, "band_gap_with_spin_orbit_eV": 3.9, "least_direct_gap_with_spin_orbit_eV": 3.95, "dimensions_of_bonding": 3, "is_polar": false, "nearest_neighbours_Å": {"Te–O": 1.87, "Ba–O": 2.67}, "neighbours": {"Ba": "6 O (2 at 2.67, 2 at 2.73 and 2 at 2.77 Å) [BaO₆ octahedron, angles 84 to 96°]", "Te": "3 O (1 at 1.87 and 2 at 1.88 Å) [TeO₃ trigonal pyramid]", "O1": "1 Te at 1.87 Å and 2 Ba at 2.77 Å", "O2": "1 Te at 1.88 Å and 2 Ba at 2.67 and 2.73 Å"}, "lowest_mixture_of_other_formulas": [{"formula": "Ba3Te4O11", "space_group": "P-1", "share_of_atoms": 0.753, "formation_energy_eV_per_atom": -1.95, "structure_is_from": "the Materials Project"}, {"formula": "Ba3TeO6", "space_group": "P-1", "share_of_atoms": 0.233, "formation_energy_eV_per_atom": -2.497, "structure_is_by_analogy": true}, {"formula": "BaTe2", "space_group": "I4/mcm", "share_of_atoms": 0.014, "formation_energy_eV_per_atom": -1.43, "structure_is_from": "the Materials Project"}], "energy_above_that_mixture_meV_per_atom": 22}, "measured": ["Measured on BaTeO3 (P21/m): band gap 3.7 eV (powder, diffuse reflectance).", "Measured on BaTeO3 (P21/m): optical gap 3.8 eV (from a Tauc plot for direct transitions, at an unstated temperature, by diffuse reflectance, on a powder).", "Measured on BaTeO3 (P21/m): smallest direct gap 3.8 eV (powder, diffuse reflectance).", "Measured on BaTeO3 (P21/m): volume 18.76 Å³/atom (diffraction)."], "structure": {"cell": {"a": 6.964, "b": 9.076, "c": 6.304}, "sites": [["Ba", "4a", 0, 0, 0], ["Te", "4c", 0.0109, 0.25, 0.4884], ["O", "4c", 0.0944, 0.25, 0.7704], ["O", "8d", 0.157, 0.0959, 0.3728]], "relaxed_in": "r²SCAN", "before_relaxation": {"source": "a calculated one from the Open Quantum Materials Database", "space_group": "Pnma", "cell": {"a": 6.869, "b": 9.105, "c": 6.303}, "sites": [["Ba", "4a", 0, 0, 0], ["Te", "4c", 0.0044, 0.25, 0.4898], ["O", "4c", 0.0923, 0.25, 0.7741], ["O", "8d", 0.1546, 0.096, 0.3709]]}}, "notes_on_the_results": {"notes": ["Through its 6 O, Ba shares corners with 6 Ba (Ba–O–Ba 110 to 121°) and 6 Te. Through its 3 O, Te shares corners with 6 Ba.", "The crystal lies 49 meV per atom above another structure of this formula, a measured one (COD 1524714) in space group P2_1/m. That structure has a formation energy of −2.097 eV per atom and 18.8 Å³ per atom, and is listed with 10 atoms in its primitive cell. On its own mesh of k-points, that structure's gap is 3.2 eV in r²SCAN.", "No moments survive from a start with parallel spins.", "The band gap is indirect, from Γ to a point near k = (0, 0.28, 0). At their nearest, the two edges' k-points lie 0.19 Å⁻¹ apart. The least direct gap lies at a point near k = (0, 0.19, 0). Here k is in the reciprocal axes of the conventional cell."]}, "run_times": {"relaxation_and_ground_state": ["The learned potential PET-MAD, first guess at the structure, which DFT may not use (20 atoms): 9 s on 4 vCPUs (Intel Xeon).", "r²SCAN single point, 3 runs (20 atoms): from 18 s (24 k-points) to 31 s (96 k-points) on 4 vCPUs (Intel Xeon), summing to 71 s.", "r²SCAN relaxation (20 atoms, 24 k-points, 5 steps): 27 s on 4 vCPUs (Intel Xeon).", "r²SCAN single point with band energies, 2 runs (20 atoms, 24 k-points): 17 s (bands at 53 k-points) and 18 s (bands at 29 k-points) on 16 vCPUs (Intel Xeon).", "r²SCAN single point with band energies (20 atoms, 24 k-points, bands at 10 k-points): 25 s on 4 vCPUs (Intel Xeon).", "r²SCAN+SOC single point with band energies (20 atoms, 24 k-points, bands at 14 k-points): 20 s on 16 vCPUs (Intel Xeon).", "Together these used 23 vCPU-minutes."]}}